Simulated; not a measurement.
{"formula": "AlSiSe3", "space_group": "P-31m", "property": "point defect", "of": {"defect": "Sb on Se's site"}, "method": {"name": "r²SCAN+rVV10 supercell at one k-point, searched from several starting structures in PBEsol, corrected for its size, and set against HSE06's band edges", "program": "VASP 6.6.1, with our DFT code for the band edges and the permittivity, and pydefect 0.10.1 for the correction", "known_error": "Twenty-four acceptors' levels were 0.26 eV from measured ones on average, and mostly too deep; formation energies were 0.5 eV off for Schottky and Frenkel pairs, nearly all in halides, and a like calculation of neutral oxygen vacancies was 0.8 eV off."}, "notes": ["Charges from +1 to −1 were calculated, in a supercell of 60 atoms whose images lie 10.9 Å apart. There, at one mean-value k-point, away from Γ, VASP relaxed ten defect structures with PBEsol, and then, with r²SCAN+rVV10, the best at each charge that the defect held. A relaxation stops, often at its first step in the second functional, once it is predicted to gain under 4 meV more in the first or 8 meV in the second, and that gain is counted. One that runs out of steps may have up to 50 meV left. The size correction (after Kumagai and Oba) uses a static permittivity of 5.2 to 13.8 by axis.", "The remaining notes are on the crystal's structure and ground state.", "The gap in r²SCAN+rVV10 is typically 20 to 30% too narrow, by our tests."], "caution": "Some of these results are doubtful; see the notes after them.", "values": {"host_band_gap_eV": 2.51, "stable_charges": [1, 0, -1], "transition_levels": [{"charges": "+1/0", "above_valence_band_eV": 1.13, "below_conduction_band_eV": 1.38}, {"charges": "0/-1", "above_valence_band_eV": 1.53, "below_conduction_band_eV": 0.98}], "formation_energy_with_fermi_level_at_valence_band_top_eV": {"+1": 0.53, "0": 1.65, "-1": 3.18}, "formation_energy_with_fermi_level_in_mid_gap_eV": 1.65, "growth_for_these_energies": {"favours_the_defect": "most", "chemical_potentials_from_elements_at_0_K_eV": {"Sb": 0.0, "Se": -0.76}, "in_equilibrium_with": ["elemental Sb", "elemental Si", "solid SiSe₂ (structure by analogy)"]}, "unpaired_electrons": {"+1": 0, "0": 1, "-1": 0}, "capture_of_a_carrier": {"charge_before": -1, "captures": "hole", "zero_phonon_line_eV": 1.53, "relaxation_energy_eV": 0.42, "mean_phonon_energy_meV": 36, "huang_rhys_factor": 11.8, "classical_barrier_to_nonradiative_capture_eV": 0.73, "emission_peak_if_radiative_eV": 1.11, "emission_width_at_300_K_eV": 0.37}}, "structure": {"cell": {"a": 6.278, "c": 6.681}, "sites": [["Al", "2c", "1/3", "2/3", 0], ["Si", "2e", 0, 0, 0.1672], ["Se", "6k", 0.3541, 0, 0.2447]], "relaxed_in": "r²SCAN+rVV10", "starting_structure": "a calculated one, made by putting other elements into a structure from the Materials Project or the Crystallography Open Database and relaxing it with the learned potential PET-OMat"}, "ground_state": {"method": "r²SCAN+rVV10", "program": "our DFT code", "energy_above_hull_meV_per_atom": 1, "magnetic_order": "none"}, "notes_on_the_results": {"notes": ["Aligned by the mean electrostatic potential, HSE06's valence-band top lies 0.29 eV below r²SCAN+rVV10's, and its conduction-band bottom 0.12 eV above r²SCAN+rVV10's, whose gap is 2.10 eV with the supercell's settings. Unless it is said below, a deep level stays put while those edges move, so its depth changes by that edge's shift.", "At a charge of −1, it has 1 Si at 2.47 Å and 2 Al at 2.70 Å, where Se had 1 Si at 2.28 Å and 2 Al at 2.61 Å, and lies 0.3 Å off the site. At a charge of 0, with one unpaired electron and 50% of the atoms' spin on one Sb, it has 1 Si at 2.53 Å and 2 Al at 2.79 to 3.04 Å, where Se had 1 Si at 2.28 Å and 2 Al at 2.61 Å, and lies 0.4 Å off the site. At a charge of +1, it has 1 Al at 2.68 Å, 1 Si at 2.81 Å and 3 Se at 2.82 to 3.15 Å, where Se had 1 Si at 2.28 Å and 2 Al at 2.61 Å (of which 1 Al is now 3.82 Å away), and lies 1.2 Å off the site, and one Al atom has moved 0.7 Å off its site.", "These energies put the crystal 1 meV per atom above its competing phases of other formulas, which is within the functional's error, so it is taken as level with them, which narrows the chemical potentials' range or fixes them.", "At a charge of −1 the defect can capture a hole from the valence-band top, which frees 1.53 eV. The atoms then move, by 3.0 amu^½ Å in mass-weighted distance, and give 0.42 eV to phonons, so the emission peaks at 1.11 eV. Of that relaxation, 0.11 eV is the correction for the cell's size, mostly for the ions' polarisation beyond it. The motion and its forces are only those within the cell. By the forces that set off that motion, the phonons' mean energy is 36 meV, and so the Huang–Rhys factor is 12. That makes the band 0.29 eV wide at half its height in the cold, and 0.37 eV at 300 K. The two states' parabolas cross 0.73 eV up, which is the classical barrier to capture without light. Any error in HSE06's gap passes into these energies. Stiff modes rule the phonons' mean energy, so the Huang–Rhys factor is a lower bound. In our tests in GaN, this method's emission peaks were 0.15 to 0.9 eV too low.", "Only the nearest neighbours are listed, so longer bonds may be left out. HSE06 often makes so wide a gap too narrow, by a few tenths of an eV or, in the widest, by over 2 eV, so levels may lie further from one edge or both than is given, and one just inside the true gap may be missed. The edges' error also passes into the formation energies of charged states, and of those with a shallow or localised carrier."]}, "run_times": {"this_property": ["Our DFT code, r²SCAN single point, 2 runs (10 atoms): 6 s (4×4×4 k-mesh) and 8 s (192 k-points) on 4 vCPUs.", "Our DFT code, r²SCAN single point with band energies, 3 runs (10 atoms, 4×4×4 k-mesh): from 7 s (bands at 36 k-points) to 23 s (bands at 54 k-points) on 4 vCPUs, summing to 46 s.", "Our DFT code, HSE06 single point with band energies (10 atoms, 4×4×4 k-mesh, bands at 3 k-points): 48 s on 16 vCPUs (AMD EPYC).", "Our DFT code, r²SCAN single point with band energies (10 atoms, 96 k-points, bands at 4 k-points): 12 s on 4 vCPUs (Intel Xeon).", "Our DFT code, r²SCAN DFPT Γ-point phonons, permittivity and Born charges with their ground state (10 atoms, 81 k-points, 375-point k-mesh for the density and further k-points of its own for the field's response): 44 s on 16 vCPUs (AMD EPYC).", "pydefect, finite-size charge corrections, 10 runs: 2 to 3 s each on 4 vCPUs, summing to 21 s.", "Its runs, timed or not, include those on the perfect crystal, and any on an element, but not those behind its hull of competing phases."]}}